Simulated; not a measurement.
{"formula": "Sm4Pd10In21", "space_group": "C2/m", "property": "Bader charges", "method": {"name": "r²SCAN, with Bader's analysis of the density", "program": "our DFT code", "known_error": "In our tests on ten compounds of lanthanides with 4f in the core, our DFT code's charge on the lanthanide was 0.03 to 0.08 e higher than VASP's, and no other element's differed by more."}, "notes": ["Sites are numbered by element in the order of the structure's list, and are given only where an element's atoms differ by 0.05 e or more.", "A Bader charge is not an oxidation state: in a salt it's usually smaller, and in an alloy it also counts how the atoms share the space.", "Our own script averages the atoms' charges, and gives any maximum of the density on a bond between two like atoms of a non-metal or metalloid to those atoms.", "Electrons between the atoms, as in an electride, count as an atom's unless the density has a maximum there.", "The remaining notes are on the crystal's structure and ground state.", "Sm is calculated as trivalent, with its 4f electrons held in the core, so their moment and levels are left out. Its PAW file is pslibrary's, regenerated with an added f projector that was set by agreement with VASP."], "structure": {"cell": {"a": 23.201, "b": 4.487, "c": 17.309, "beta": 124.62}, "sites": [["Sm", "4i", 0.2702, 0, 0.6735], ["Sm", "4i", 0.3779, 0, 0.1685], ["Pd", "4i", 0.0059, 0, 0.687], ["Pd", "4i", 0.1535, 0, 0.3872], ["Pd", "4i", 0.2493, 0, 0.8848], ["Pd", "4i", 0.3627, 0, 0.3941], ["Pd", "4i", 0.4752, 0, 0.8894], ["In", "2a", 0, 0, 0], ["In", "4i", 0.0425, 0, 0.8674], ["In", "4i", 0.1016, 0, 0.4968], ["In", "4i", 0.1163, 0, 0.2056], ["In", "4i", 0.1306, 0, 0.6984], ["In", "4i", 0.2012, 0, 1.0002], ["In", "4i", 0.2493, 0, 0.2067], ["In", "4i", 0.2981, 0, 0.4956], ["In", "4i", 0.3837, 0, 0.9478], ["In", "4i", 0.4362, 0, 0.7038], ["In", "4i", 0.4893, 0, 0.4065]], "relaxed_in": "r²SCAN", "starting_structure": "a measured one from the Crystallography Open Database"}, "values": {"mean_charges_e": {"Sm": 1.46, "Pd": -0.95, "In": 0.17}, "charges_of_unlike_sites_e": {"Pd1": -0.94, "Pd2": -0.94, "Pd3": -1.03, "Pd4": -0.96, "Pd5": -0.87, "In1": 0.26, "In2": 0.0, "In3": 0.33, "In4": 0.0, "In5": 0.17, "In6": 0.02, "In7": 0.01, "In8": 0.15, "In9": 0.32, "In10": 0.39, "In11": 0.29}, "mean_basin_volumes_Å3": {"Sm": 20.1, "Pd": 21.3, "In": 21.3}}, "ground_state": {"method": "r²SCAN", "program": "our DFT code", "energy_above_hull_meV_per_atom": 0, "magnetic_order_without_4f_moments": "none"}, "run_times": {"this_property": ["Our DFT code, r²SCAN single point with Bader charges (35 atoms, 135 k-points): 81 s on 16 vCPUs (AMD EPYC)."]}}